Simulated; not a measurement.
{"material": "amorphous Si₆₃Y₃₇ oxynitride with 32% N", "nominal_atomic_percent": {"N": 19.52, "O": 41.49, "Si": 24.56, "Y": 14.43}, "how_its_cells_were_made": "The learned potential PET-MAD-S 1.6 cooled 6 melts of about 100 atoms (starting temperature 3800 to 4300 K) at 83 to 94 K/ps, with its pressure corrected to DFT's, to 45% of their starting temperature, and then to 300 K in a few ps. VASP, in r²SCAN+rVV10 without spin, then relaxed each glass's atoms and volume at 0 K. Springs kept the hot anions from pairing. So fast a quench leaves more disorder than a real glass has, and the composition may really crystallise or unmix.", "cell": "Number 5 of 6. One cell's values scatter about the glass's.", "atoms_in_the_cell": {"N": 20, "O": 41, "Si": 25, "Y": 14}, "structure": {"method": "A learned potential's quench, last relaxed in r²SCAN+rVV10 by our DFT code.", "cubic_cell_side_angstrom": 10.821, "positions_angstrom": {"N": [[8.52, 8.97, 9.99], [7.56, 3.56, 7.62], [4.83, 6.16, 1.45], [2.26, 5.12, 1.17], [7.21, 6.87, 0.17], [2.94, 1.41, 6.28], [0.18, 2.74, 0.08], [0.07, 9.84, 4.64], [4.81, 8.04, 8.95], [2.3, 0.44, 3.79], [4.43, 10.13, 5.07], [7.64, 6.02, 2.76], [0.89, 5.71, 4.63], [6.89, 9.32, 1.49], [5.41, 4.06, 5.98], [0.88, 7.24, 1.84], [8.71, 4.23, 9.96], [1.42, 1.23, 8.8], [1.05, 10.05, 1.9], [8.74, 2.95, 1.7]], "O": [[9.39, 0.5, 6.22], [10.28, 5.31, 0.83], [3.85, 9.62, 2.41], [9.94, 0.34, 10.14], [4.85, 2.97, 8.47], [4.1, 6.21, 7.07], [2.66, 4.31, 6.12], [3.74, 5.72, 9.74], [2.42, 8.36, 4.23], [1.68, 7.14, 7.64], [4.24, 5.85, 4.48], [0.41, 3.0, 5.97], [6.46, 3.56, 3.46], [3.95, 3.49, 0.37], [4.45, 10.54, 7.86], [0.22, 3.8, 2.64], [8.91, 8.73, 5.9], [8.3, 10.53, 3.93], [9.14, 3.58, 4.23], [5.86, 10.33, 9.89], [2.28, 9.69, 6.78], [6.52, 4.23, 0.94], [5.94, 5.37, 8.5], [9.65, 2.18, 8.48], [9.43, 8.43, 1.64], [2.17, 3.11, 4.04], [6.75, 9.27, 7.39], [6.37, 1.61, 1.56], [10.07, 6.36, 7.97], [1.21, 4.52, 8.43], [6.57, 8.3, 4.81], [1.06, 6.6, 9.97], [10.55, 1.32, 3.19], [3.15, 0.96, 0.9], [7.4, 6.72, 6.63], [4.5, 2.1, 4.1], [0.36, 8.94, 10.51], [10.78, 9.53, 8.12], [7.25, 1.89, 9.76], [6.86, 1.76, 5.34], [3.04, 9.26, 0.08]], "Si": [[0.95, 6.03, 0.66], [4.03, 5.12, 5.89], [0.03, 1.68, 9.61], [3.83, 5.13, 0.47], [7.37, 8.28, 6.24], [5.81, 2.79, 4.77], [5.56, 9.51, 8.49], [0.75, 6.03, 8.44], [5.94, 3.88, 7.66], [0.68, 10.82, 3.4], [2.98, 1.78, 4.63], [9.85, 2.79, 3.01], [9.3, 10.14, 5.1], [0.2, 8.67, 1.32], [3.63, 10.65, 6.45], [6.61, 5.84, 1.4], [10.0, 9.58, 9.54], [1.28, 4.12, 5.14], [8.03, 8.28, 0.69], [2.7, 10.28, 1.29], [4.66, 6.42, 8.58], [8.25, 2.95, 9.02], [7.03, 3.07, 1.96], [3.23, 9.76, 3.99], [9.69, 3.78, 0.4]], "Y": [[8.87, 2.56, 6.11], [6.5, 6.06, 4.56], [2.57, 2.98, 8.04], [5.13, 8.36, 0.48], [0.82, 7.9, 5.79], [8.13, 6.14, 8.89], [1.96, 2.86, 1.51], [2.65, 6.45, 3.09], [6.3, 10.2, 3.56], [7.8, 0.2, 0.22], [9.88, 5.75, 3.02], [0.71, 0.54, 6.81], [2.11, 8.89, 8.92], [5.06, 1.79, 10.44]]}}, "density": {"method": "The volume that VASP's r²SCAN+rVV10 gave after the learned potential's quench.", "known_error": "It was 4% from the measured density (root mean square) in 45 oxide glasses and dense films.", "g_per_cm3": 3.78}, "thermal_conductivity": {"method": "Calculated by the harmonic theory of Allen and Feldman, in r²SCAN+rVV10 without spin, by our plane-wave PAW DFT code. That relaxed the cell's atoms again at its volume, to 0.003 eV/Å, and found its force constants by perturbation theory, at 500 eV and Γ. They were interpolated to 4×4×4 wavevectors, with the long-ranged forces of the Born charges. A mode's diffusivity sums its couplings to the others by the heat flux, and we gave that sum's delta function a Gaussian's standard deviation of 1.4 meV, which is four spacings of the lower half of the modes. The modes have Bose–Einstein statistics, and the structure is frozen at every temperature. Anharmonicity, the long free paths of sound waves, any electrons' heat and a film's interfaces are left out.", "known_error": "It usually reads low, and it failed its check on films. For about 55 bulk oxide glasses at room temperature, it gave a median 0.8 of the measured value, and 0.65 to 1.1 for eight in ten. About a quarter of those were measured as diffusivities, which we multiplied by our own heat capacities. For 19 oxide and nitride films the median was 0.8 too, but that range was 0.5 to 1.6, and it predicted the changes between one laboratory's films no better than assuming none. In–Zn and In–Ga–Zn oxides read 0.45 to 0.75, and no oxide of Hf or Zr could be checked. Other temperatures are nearly unchecked, and the cold values can be much lower still, as Si₃N₄'s was at 100 K.", "at_300_k_w_per_m_k": 0.823, "along_x_y_and_z_at_300_k_w_per_m_k": [0.885, 0.78, 0.804], "by_temperature_w_per_m_k": {"100 K": 0.393, "150 K": 0.552, "200 K": 0.67, "250 K": 0.757, "300 K": 0.823, "400 K": 0.913, "500 K": 0.967, "600 K": 1.0}}, "dielectric_response": {"method": "Perturbation theory in r²SCAN+rVV10 by our DFT code, on a shifted 2×2×2 mesh, with the ions' part from the harmonic modes at Γ. One soft mode can dominate that part in a cell.", "known_error": "These weren't themselves checked against measurements. In 356 oxide cells both constants were a median 2% above those of a method in VASP, whose static constant erred by about 25% against measured oxides. That one was 1.6 to 1.8 times too high for five of nine films with much La or Zr, and only 0.4 to 0.6 of the four highest measured constants, those of Nb₂O₅, SrTa₂O₆, LaLuO₃ and a bismuth borate.", "electronic_dielectric_constant": 3.53, "static_dielectric_constant": 12.2, "mean_born_charges_e": {"N": -2.42, "O": -2.04, "Si": 3.23, "Y": 3.67}}, "run_times": ["r²SCAN+rVV10 relaxation, perturbation theory with a field and Allen–Feldman sums in our DFT code (100 atoms): 453 s on 16 vCPUs (AMD EPYC)."]}